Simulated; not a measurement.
{"formula": "NiPd12Cu3", "space_group": "P4/mmm", "property": "magnetic ground state among collinear orders", "method": {"name": "r²SCAN", "program": "dft", "known_error": "On metals of V to Ni other than oxides and halides in our tests, it told rightly whether a magnet has a net moment or is an antiferromagnet in 82 of 96, made strong magnets' net moments 14% too large on average, and gave moments to 13 of 22 that have no magnetic order. Its competing phases and elements may have used any of our builds. Put on one zero, their energies agreed within 0.13 meV per atom in nine of ten, but about one magnetic run in fifty ended in another state."}, "notes": ["The moments are spins alone, and a site's is that within a sphere whose radius is about 0.4 of its atom's shortest bond.", "A label such as Pd1 counts that element's sites, in the structure's order.", "Moments that are too large can reverse the polarisation's sign, as they do in iron.", "In our tests r²SCAN made most magnetic metals' net moments too large, a few by over half. A weak moment can be several times too large, and even a large one may not be real."], "caution": "Some of these results are doubtful; see the notes after them.", "values": {"magnetic_order": "ferromagnetic", "kind_of_order_is_decided_in_this_method": true, "net_moment_μB_per_formula_unit": 3.16, "magnetisation_T": 0.16, "site_moments_μB": {"Ni": 1.1, "Pd1": 0.27, "Pd2": 0.1, "Pd3": 0.17, "Pd4": 0.26, "Pd5": 0.12}, "list_of_orders": [{"order": "spins opposed in none of the Ni–Ni pairs at 3.85 Å and all at 15.23 Å", "energy_meV_per_magnetic_atom": -4.1}, {"order": "parallel spins", "energy_meV_per_magnetic_atom": 0}, {"order": "spins opposed in half of the Ni–Ni pairs at 3.85 Å and all at 15.23 Å", "energy_meV_per_magnetic_atom": 57}, {"order": "spins opposed in half of the Ni–Ni pairs at 3.85 Å and none at 15.23 Å", "energy_meV_per_magnetic_atom": 60}, {"order": "spins opposed in all of the Ni–Ni pairs at 3.85 Å and all at 15.23 Å", "energy_meV_per_magnetic_atom": 64}]}, "structure": {"cell": {"a": 3.841, "c": 15.301}, "sites": [["Ni", "1a", 0, 0, 0], ["Pd", "1c", 0.5, 0.5, 0], ["Pd", "1d", 0.5, 0.5, 0.5], ["Pd", "2h", 0.5, 0.5, 0.2495], ["Pd", "4i", 0, 0.5, 0.1237], ["Pd", "4i", 0, 0.5, 0.3748], ["Cu", "1b", 0, 0, 0.5], ["Cu", "2g", 0, 0, 0.2496]], "relaxed_in": "r²SCAN", "starting_structure": "a calculated one from the Alexandria database"}, "ground_state": {"method": "r²SCAN", "program": "dft", "energy_above_hull_meV_per_atom": 15}, "notes_on_the_results": {"notes": ["By their coarse meshes of k-points, the list's energies can be several meV off.", "The polarisation is averaged over about 0.1 eV, and is negative since it favours the minority spin.", "This is the lowest state found from eight collinear starts. The list's distances and energies, per Ni, are from rougher runs with fewer k-points, on the structure relaxed from parallel spins. With the two compared states relaxed and with the full k-points, the best other state lies 10.5 meV per Ni higher. The list leaves out further states, from +66 up."]}}